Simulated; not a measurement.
{"material": "amorphous C₈₀H₁₅B₅ at 1.950 g/cm³", "nominal_atomic_percent": {"B": 5.0, "C": 80.0, "H": 15.0}, "how_its_cells_were_made": "Learned potentials (NEPs) cooled 6 melts of about 110 atoms (starting temperature 4000 K) at 35 to 140 K/ps, at the stated density. Of several coolings of each, the amorphous one of lowest energy was annealed by the learned potential PET-MAD. The amorphous ones were 6 from NEP89. VASP, in r²SCAN+rVV10 without spin, then relaxed each glass's atoms at 0 K. Springs hindered gas molecules from forming while it was hot. The density is an input. So fast a quench leaves far more dangling bonds than a real film has, and the composition may really crystallise or unmix.", "cell": "Number 6 of 6. One cell's values scatter about the glass's.", "atoms_in_the_cell": {"B": 6, "C": 88, "H": 16}, "structure": {"method": "A learned potential's quench, last relaxed in r²SCAN+rVV10 by our DFT code.", "cubic_cell_side_angstrom": 9.896, "positions_angstrom": {"B": [[5.42, 5.08, 4.36], [3.96, 0.93, 4.82], [3.07, 4.76, 0.69], [8.03, 1.12, 5.92], [4.4, 0.22, 0.83], [9.56, 1.8, 0.08]], "C": [[4.94, 8.61, 8.53], [3.17, 6.2, 1.34], [6.15, 4.36, 0.24], [9.4, 5.13, 5.63], [9.69, 3.12, 9.02], [3.71, 2.66, 4.63], [5.6, 6.83, 6.89], [2.78, 3.73, 6.8], [7.34, 0.5, 7.13], [9.14, 9.17, 0.69], [9.48, 3.72, 1.45], [3.5, 1.69, 8.71], [8.21, 5.21, 4.74], [9.52, 7.8, 0.15], [9.45, 0.65, 5.27], [9.32, 6.55, 0.72], [6.82, 4.94, 5.39], [4.01, 9.12, 7.62], [6.98, 6.2, 1.71], [3.42, 1.19, 6.26], [9.36, 0.38, 9.5], [5.64, 3.03, 9.64], [6.48, 7.14, 0.66], [8.59, 4.15, 3.69], [1.48, 2.04, 1.72], [3.29, 1.72, 3.53], [5.47, 9.29, 9.82], [6.57, 3.51, 7.31], [1.11, 8.66, 4.08], [4.73, 9.88, 2.28], [1.94, 1.97, 3.01], [0.5, 1.48, 6.19], [0.57, 8.73, 7.81], [4.26, 0.68, 3.36], [0.42, 7.61, 8.76], [7.74, 2.52, 5.33], [4.76, 3.51, 4.31], [3.19, 6.52, 2.62], [6.29, 4.88, 1.54], [8.96, 4.6, 2.41], [9.52, 1.62, 3.94], [2.31, 8.1, 5.95], [0.01, 5.57, 9.76], [0.12, 0.1, 8.22], [3.77, 3.96, 7.98], [9.78, 4.2, 0.16], [0.73, 6.19, 8.72], [5.63, 7.38, 8.2], [5.57, 3.18, 3.21], [0.59, 4.84, 6.12], [8.58, 2.82, 4.25], [1.08, 8.71, 6.42], [6.32, 6.66, 9.24], [0.45, 9.25, 5.27], [0.92, 2.43, 8.46], [9.61, 9.6, 2.09], [6.09, 2.46, 8.24], [4.43, 6.48, 4.73], [6.95, 3.53, 5.95], [0.55, 1.3, 7.55], [9.85, 2.21, 1.54], [6.69, 5.81, 6.65], [3.38, 1.14, 0.21], [9.19, 1.13, 2.51], [2.2, 7.83, 4.53], [1.91, 5.41, 8.18], [2.71, 4.3, 9.09], [2.21, 2.64, 9.1], [5.98, 8.35, 0.98], [2.8, 2.59, 5.85], [1.41, 2.21, 5.39], [0.57, 8.75, 2.74], [6.47, 5.26, 9.06], [6.74, 0.19, 9.4], [5.85, 8.88, 2.38], [3.54, 0.67, 7.52], [4.58, 2.78, 8.55], [3.6, 8.17, 6.52], [6.68, 1.07, 8.18], [6.57, 4.82, 7.76], [8.58, 6.06, 1.92], [4.58, 7.19, 5.97], [7.98, 9.83, 9.87], [2.31, 1.9, 0.57], [5.84, 4.45, 2.81], [1.75, 4.63, 6.9], [1.04, 2.08, 4.07], [3.25, 6.94, 3.91]], "H": [[6.63, 6.58, 2.67], [8.2, 6.21, 4.3], [8.87, 3.27, 8.31], [5.65, 8.08, 3.1], [3.3, 3.89, 1.48], [6.8, 9.34, 2.72], [2.71, 6.16, 8.02], [8.1, 1.21, 2.37], [3.42, 7.04, 0.68], [7.63, 9.37, 7.33], [8.8, 6.76, 2.73], [0.87, 7.9, 2.13], [5.62, 2.25, 0.5], [5.81, 2.23, 2.76], [7.63, 6.36, 6.8], [4.37, 4.84, 7.76]]}}, "density": {"method": "It's an input.", "g_per_cm3": 1.95}, "pressure": {"method": "The static pressure at that density, in r²SCAN+rVV10 by our DFT code.", "known_error": "It was within 1.5 GPa of VASP's in 19 films. It depends on the quench, and isn't a prediction of a deposited film's stress.", "gpa": -5.0}, "thermal_conductivity": {"method": "Calculated by the harmonic theory of Allen and Feldman, in r²SCAN+rVV10 without spin, by our plane-wave PAW DFT code. That relaxed the cell's atoms again at its volume, to 0.003 eV/Å, and found its force constants by perturbation theory, at 500 eV and the k-point (¼, ¼, ¼). They were interpolated to 4×4×4 wavevectors. The long-ranged forces of the Born charges are left out in this cell, where the filled and empty levels at that k-point, which may be a defect's, lie within 0.5 eV, and the levels there are smeared by 0.05 eV. A mode's diffusivity sums its couplings to the others by the heat flux, and we gave that sum's delta function a Gaussian's standard deviation of 2.6 meV, which is four spacings of the lower half of the modes. The modes have Bose–Einstein statistics, and the structure is frozen at every temperature. Anharmonicity, the long free paths of sound waves, any electrons' heat and a film's interfaces are left out.", "known_error": "It failed its check, and can read far too low. For 17 films of silicon nitride, silicon and carbon at room temperature, it gave a median 0.7 of the measured value, and 0.4 to 1.0 for eight in ten. It told them apart no better than one constant does. Hydrogenated silicon came out at a third of the measured value, and a bulk diamond-like carbon at under a tenth. Three carbon films read 0.8 to 1.5 at room temperature, and 0.4 to 0.9 at 100 K.", "cautions": ["Some of these results are doubtful; see the notes after them."], "at_300_k_w_per_m_k": 1.41, "along_x_y_and_z_at_300_k_w_per_m_k": [0.94, 1.44, 1.86], "by_temperature_w_per_m_k": {"100 K": 0.401, "150 K": 0.698, "200 K": 0.974, "250 K": 1.21, "300 K": 1.41, "400 K": 1.7, "500 K": 1.9, "600 K": 2.02}, "notes_on_the_results": {"cautions": ["In this cell, halving or doubling the Gaussian changes the value at 100 K by 19%."]}}, "run_times": ["r²SCAN+rVV10 relaxation, perturbation theory and Allen–Feldman sums in our DFT code (110 atoms): 504 s on 16 vCPUs (AMD EPYC)."]}